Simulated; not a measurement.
{"material": "amorphous SiO₂/largely crystalline HfO₂ with an oxide layer of 75% Mo and 25% Gd", "family": "dipole layers between amorphous silica and largely crystalline hafnia", "design": {"dopant": "Mo", "codopant": "Gd", "share": 25}, "added_cations_1e14_per_cm2": {"Gd": 1.81, "Mo": 5.44}, "method": "Learned potentials made this structure. NEP89 quenched the two films, and PET-MAD relaxed them, and then, with every mass set to 25 u, melted the middle of the stack at 5000 K, held it at 3200 K for 4.5 ps, cooled it to 1400 K in 9 ps and then to 100 K, and relaxed it. r²SCAN in VASP at 420 eV (PAW, Γ point, dipole correction) then relaxed it for up to 12 steps, towards 0.12 eV/Å. Atoms tagged 0 stayed where the potentials put them, and those tagged 2 moved as one body. A threshold shift is the vacuum step of a blank, which is the same stack with a layer of HfO₂, less this stack's. The learned potential is poor for open 4f shells, so it melted Y in place of Gd, and only the DFT relaxation tells the two apart. There Gd is trivalent, with its 4f electrons held in the core, so their levels are left out of the gap. Our DFT code has no PAW file of Eu, Gd or Yb with 4f in the core, so VASP calculated these cells. The undoped ones are our DFT code's.", "check_against_measurements": "This method missed its check: for six elements, differences between mean shifts were 0.32 V off, where 0.25 was allowed and predicting no change gives 0.44. That supports a large change's direction, and not its size. The other quantities are unchecked. Measured with Gd alone, in other stacks: about −0.35 V from a cap of unknown dose, though +0.11 V without the gate's silicon overlayer (Caraveo-Frescas et al., Applied Physics Letters, 2012). No measured shift was compared for Mo.", "limits": "There is no silicon channel, gate metal or fixed charge, and the layer was put at the interface by hand. The potentials have no explicit long-range electrostatics. PET-MAD's energies favour large dipoles more than r²SCAN's do, so it probably exaggerates differences between layers. The slab's free faces can set its gap. The melt's height is fixed by an assumed volume for each oxide, which the added thickness mostly repeats.", "note": "This is one small glass. Its step scatters from glass to glass by 0.6 to 1.2 V, depending on the layer, so only the mean of many is a prediction. A state's shares are of its weight inside VASP's PAW spheres, and another division would give other shares.", "zero_of_the_shifts": "The blank only adds HfO₂ to HfO₂, which should shift nothing, yet its vacuum step lies 0.26 ± 0.05 V from that of the stack with no layer, for an unknown cause. So the zero of these shifts is unsure by about that much, and those from the blank were mostly more negative than the measured ones.", "threshold_shift_of_all_cells_V": {"mean": -0.372, "standard_error": 0.076, "cells": 127, "mean_from_the_stack_with_no_layer": -0.111}, "r2SCAN": {"vacuum_step_hafnia_less_silica_eV": -1.124, "slab_gap_eV": 1.617, "highest_filled_state_shares": {"Si": 0.0, "O": 0.9, "Hf": 0.09, "Gd": 0.01, "Mo": 0.0}, "lowest_empty_state_shares": {"Si": 0.01, "O": 0.24, "Hf": 0.02, "Gd": 0.01, "Mo": 0.73}, "threshold_shift_V": 0.503, "largest_force_left_eV_per_angstrom": 0.257, "dopants": {"Gd": {"effective_coordination_number": 4.84, "oxygen_bond_angstrom": 2.232, "share_of_its_oxygens_on_Si": 0.2, "share_of_its_oxygens_on_Hf": 0.6}, "Mo": {"effective_coordination_number": 4.0, "oxygen_bond_angstrom": 1.801, "share_of_its_oxygens_on_Si": 0.12, "share_of_its_oxygens_on_Hf": 0.56}}, "Si_O_Si_bridges": 45, "oxygens_on_one_Si": 6, "O_O_bonds": 0}, "structure_from_the_learned_potentials": {"cell_angstrom": [10.5, 10.5, 31.0], "elements": "Si O O Si Si O O O O Si O O O Si O Si O Si O O O O Si O Si Si Si Si O O Si O O O Si Si Si Si O O O O Si O O O Si O O O O O O O O Si O O O O O O O O O Si O Si O Si O Si O O O Hf O O Hf O Hf Hf Hf O O Hf Hf O Hf O O O Hf O Hf O O O O O Hf Hf O O Hf O Hf O O O O O O Hf Hf O O Hf O O O O O Hf O Hf O O O Hf O Hf O O O Hf Hf O O Hf O O O O Gd O O Mo O O O Mo O Mo O O Mo O Gd O O Mo O O O O O O O Mo O O O", "tags": "01111010111010101101110001110011001101001000010100111111110111100010000121221121212121122221121111212221221111211112212212112222221221121211212111111111111111111111111111111", "positions_angstrom": [[6.169, 8.598, 8.719], [0.184, 0.08, 11.971], [9.902, 3.145, 10.009], [9.441, 9.979, 11.149], [7.912, 5.836, 11.933], [3.147, 6.063, 6.96], [3.75, 6.271, 11.01], [7.966, 6.501, 6.217], [5.234, 8.135, 9.908], [7.304, 8.342, 12.848], [0.53, 3.654, 15.106], [3.481, 0.656, 8.38], [8.143, 6.971, 13.122], [1.668, 5.991, 7.65], [5.908, 7.704, 12.311], [1.436, 3.488, 6.351], [1.256, 1.325, 14.07], [1.557, 0.344, 12.823], [7.749, 8.847, 8.911], [9.181, 1.885, 14.355], [4.966, 1.167, 10.416], [1.491, 7.241, 11.827], [9.06, 3.06, 6.697], [9.16, 4.525, 7.341], [2.323, 1.757, 8.568], [10.447, 4.025, 11.264], [5.504, 3.901, 12.891], [2.11, 6.224, 10.701], [2.502, 4.258, 5.338], [5.231, 5.897, 5.56], [8.676, 7.738, 9.652], [9.28, 5.029, 11.739], [0.892, 1.212, 9.089], [1.892, 6.64, 9.13], [4.655, 7.63, 11.282], [0.112, 2.463, 14.011], [6.396, 6.218, 6.704], [2.447, 8.046, 12.882], [6.425, 4.864, 7.641], [9.197, 1.808, 7.73], [6.908, 9.215, 14.187], [5.918, 7.503, 7.56], [6.14, 3.351, 7.064], [2.119, 2.193, 7.015], [5.834, 2.175, 8.134], [2.901, 2.68, 9.795], [3.899, 4.96, 5.987], [3.632, 8.668, 11.958], [10.445, 3.09, 5.756], [4.702, 3.563, 6.315], [2.986, 7.008, 14.008], [2.736, 1.043, 11.925], [1.311, 4.83, 10.899], [0.265, 3.093, 12.532], [6.641, 4.852, 12.13], [3.736, 2.039, 11.073], [4.371, 3.276, 11.885], [9.018, 0.644, 10.098], [7.493, 2.953, 6.182], [4.666, 4.913, 13.861], [7.762, 6.805, 10.619], [9.838, 8.591, 10.386], [0.106, 2.036, 19.972], [9.209, 6.753, 8.548], [0.376, 6.528, 6.73], [5.028, 0.92, 8.798], [8.122, 9.511, 12.035], [9.854, 1.72, 9.212], [5.696, 10.062, 8.298], [9.309, 6.097, 7.1], [1.32, 4.409, 7.711], [4.024, 6.03, 14.817], [7.288, 10.17, 23.844], [9.027, 8.917, 22.105], [2.035, 2.435, 25.61], [5.539, 3.806, 24.135], [1.846, 3.861, 17.723], [0.024, 4.708, 19.584], [3.79, 6.39, 25.238], [1.694, 6.388, 21.828], [2.038, 3.805, 24.137], [7.297, 8.094, 21.455], [9.038, 9.056, 24.137], [5.535, 4.647, 17.469], [5.541, 5.244, 25.661], [7.307, 1.203, 21.759], [0.693, 4.75, 21.385], [7.287, 7.644, 23.653], [0.29, 6.391, 25.238], [0.286, 7.643, 23.653], [9.038, 7.686, 25.61], [5.487, 9.017, 22.102], [3.884, 2.841, 21.08], [5.54, 10.495, 25.66], [3.593, 4.971, 18.207], [2.706, 1.185, 20.823], [0.353, 10.082, 20.156], [9.25, 1.079, 22.01], [2.035, 7.685, 25.612], [4.767, 9.613, 19.539], [2.038, 9.055, 24.139], [7.29, 6.391, 25.237], [3.783, 7.643, 23.654], [1.911, 9.661, 22.12], [0.288, 1.142, 25.235], [0.288, 10.169, 23.847], [0.714, 1.067, 21.745], [4.292, 9.703, 15.119], [9.265, 4.052, 21.919], [0.052, 5.961, 16.804], [0.284, 2.393, 23.651], [4.333, 3.173, 19.087], [5.879, 6.425, 21.632], [6.597, 6.228, 18.301], [9.033, 3.333, 19.526], [9.038, 10.494, 25.661], [3.782, 2.393, 23.651], [7.28, 4.909, 21.495], [0.29, 4.92, 23.848], [2.039, 10.494, 25.661], [7.339, 10.141, 20.51], [5.536, 2.436, 25.606], [1.883, 3.259, 22.013], [3.844, 6.408, 21.328], [2.041, 5.243, 25.662], [3.789, 1.142, 25.236], [9.036, 2.436, 25.606], [3.789, 4.919, 23.847], [5.536, 7.686, 25.609], [9.039, 3.807, 24.135], [7.026, 2.616, 16.564], [7.289, 1.142, 25.234], [3.788, 10.169, 23.847], [4.352, 2.119, 16.38], [7.597, 4.956, 19.407], [5.538, 9.057, 24.136], [3.892, 10.095, 21.348], [7.284, 2.395, 23.65], [5.401, 3.93, 22.029], [6.639, 9.797, 18.67], [9.04, 5.245, 25.661], [4.758, 6.374, 19.28], [7.289, 4.922, 23.845], [8.532, 6.484, 21.428], [7.253, 1.335, 14.822], [10.469, 7.528, 19.066], [3.065, 4.82, 20.401], [0.388, 4.267, 16.823], [8.523, 1.47, 18.654], [5.315, 7.07, 15.179], [0.51, 0.823, 17.429], [10.044, 0.506, 18.764], [3.117, 8.123, 20.47], [5.514, 2.601, 17.506], [6.212, 2.683, 13.638], [7.413, 2.85, 20.701], [5.636, 8.849, 15.599], [2.602, 9.506, 17.892], [0.349, 8.097, 21.279], [9.439, 3.521, 17.459], [5.168, 1.216, 21.549], [9.651, 7.811, 17.533], [0.104, 8.5, 16.334], [3.41, 5.468, 16.17], [5.883, 1.188, 18.54], [5.234, 8.258, 17.467], [8.022, 7.032, 17.042], [2.583, 6.871, 18.16], [6.697, 10.088, 16.519], [3.554, 8.309, 18.565], [8.892, 9.491, 18.169], [1.818, 9.386, 13.497], [7.04, 7.865, 19.422]]}, "structure_after_r2SCAN": {"cell_angstrom": [10.5, 10.5, 31.0], "elements": "Si O O Si Si O O O O Si O O O Si O Si O Si O O O O Si O Si Si Si Si O O Si O O O Si Si Si Si O O O O Si O O O Si O O O O O O O O Si O O O O O O O O O Si O Si O Si O Si O O O Hf O O Hf O Hf Hf Hf O O Hf Hf O Hf O O O Hf O Hf O O O O O Hf Hf O O Hf O Hf O O O O O O Hf Hf O O Hf O O O O O Hf O Hf O O O Hf O Hf O O O Hf Hf O O Hf O O O O Gd O O Mo O O O Mo O Mo O O Mo O Gd O O Mo O O O O O O O Mo O O O", "tags": "01111010111010101101110001110011001101001000010100111111110111100010000121221121212121122221121111212221221111211112212212112222221221121211212111111111111111111111111111111", "positions_angstrom": [[6.169, 8.598, 8.719], [0.134, 0.166, 12.009], [9.931, 3.152, 9.992], [9.438, 10.005, 11.157], [7.891, 5.84, 11.907], [3.147, 6.063, 6.96], [3.733, 6.328, 11.051], [7.966, 6.501, 6.217], [5.257, 8.138, 9.923], [7.346, 8.331, 12.871], [0.755, 3.929, 15.019], [3.481, 0.656, 8.38], [8.154, 6.938, 13.117], [1.668, 5.991, 7.65], [5.906, 7.777, 12.348], [1.436, 3.488, 6.351], [1.254, 1.432, 14.103], [1.52, 0.451, 12.844], [7.749, 8.847, 8.911], [9.257, 2.259, 14.539], [4.945, 1.221, 10.416], [1.472, 7.348, 11.782], [9.06, 3.06, 6.697], [9.16, 4.525, 7.341], [2.323, 1.757, 8.568], [10.445, 4.047, 11.246], [5.425, 4.035, 12.889], [2.098, 6.28, 10.71], [2.502, 4.258, 5.338], [5.231, 5.897, 5.56], [8.698, 7.76, 9.645], [9.221, 4.982, 11.712], [0.892, 1.212, 9.089], [1.892, 6.64, 9.13], [4.66, 7.68, 11.307], [0.209, 2.665, 14.059], [6.396, 6.218, 6.704], [2.418, 8.156, 12.846], [6.425, 4.864, 7.641], [9.197, 1.808, 7.73], [7.069, 9.111, 14.285], [5.918, 7.503, 7.56], [6.14, 3.351, 7.064], [2.119, 2.193, 7.015], [5.834, 2.175, 8.134], [2.895, 2.716, 9.768], [3.899, 4.96, 5.987], [3.632, 8.745, 11.933], [10.445, 3.09, 5.756], [4.702, 3.563, 6.315], [2.92, 7.11, 13.97], [2.694, 1.127, 11.921], [1.287, 4.898, 10.921], [0.302, 3.137, 12.518], [6.555, 4.944, 12.08], [3.712, 2.1, 11.07], [4.312, 3.351, 11.896], [9.003, 0.661, 10.101], [7.493, 2.953, 6.182], [4.627, 5.06, 13.886], [7.779, 6.842, 10.619], [9.854, 8.63, 10.372], [-0.049, 2.565, 19.979], [9.209, 6.753, 8.548], [0.376, 6.528, 6.73], [5.028, 0.92, 8.798], [8.135, 9.499, 12.041], [9.854, 1.72, 9.212], [5.696, 10.062, 8.298], [9.309, 6.097, 7.1], [1.32, 4.409, 7.711], [3.942, 6.176, 14.834], [7.229, 10.675, 23.765], [8.962, 9.396, 22.033], [1.976, 2.94, 25.531], [5.48, 4.311, 24.055], [1.752, 4.33, 17.812], [-0.079, 5.263, 19.61], [3.731, 6.895, 25.158], [1.644, 6.84, 21.743], [1.979, 4.31, 24.058], [7.24, 8.574, 21.412], [8.978, 9.561, 24.058], [5.424, 5.121, 17.496], [5.482, 5.749, 25.582], [7.226, 1.719, 21.655], [0.536, 5.24, 21.426], [7.228, 8.149, 23.574], [0.231, 6.896, 25.158], [0.226, 8.148, 23.574], [8.979, 8.191, 25.531], [5.412, 9.502, 22.015], [3.801, 3.313, 21.109], [5.481, 11.0, 25.581], [3.548, 5.386, 18.277], [2.619, 1.686, 20.83], [0.226, 10.613, 20.134], [9.132, 1.545, 22.031], [1.976, 8.19, 25.533], [4.675, 10.121, 19.427], [1.978, 9.56, 24.059], [7.231, 6.896, 25.157], [3.724, 8.148, 23.575], [1.867, 10.087, 22.041], [0.229, 1.647, 25.156], [0.229, 10.674, 23.768], [0.556, 1.555, 21.65], [4.394, 9.871, 14.789], [9.141, 4.566, 21.953], [0.136, 6.531, 16.518], [0.225, 2.898, 23.572], [4.258, 3.547, 19.068], [5.832, 6.885, 21.612], [6.507, 6.721, 18.248], [9.018, 3.864, 19.319], [8.979, 10.999, 25.581], [3.723, 2.898, 23.572], [7.248, 5.375, 21.41], [0.231, 5.425, 23.768], [1.98, 10.998, 25.582], [7.306, 10.64, 20.41], [5.476, 2.941, 25.527], [1.835, 3.834, 21.971], [3.81, 6.911, 21.309], [1.982, 5.748, 25.583], [3.73, 1.647, 25.156], [8.976, 2.941, 25.527], [3.73, 5.424, 23.768], [5.477, 8.19, 25.53], [8.98, 4.312, 24.056], [6.978, 3.265, 16.572], [7.23, 1.647, 25.154], [3.728, 10.674, 23.768], [4.405, 2.401, 16.387], [7.551, 5.462, 19.317], [5.479, 9.562, 24.057], [3.813, 10.574, 21.255], [7.225, 2.9, 23.571], [5.408, 4.359, 21.962], [6.547, 10.193, 18.614], [8.98, 5.75, 25.581], [4.699, 6.858, 19.269], [7.23, 5.427, 23.766], [8.476, 6.972, 21.326], [7.28, 1.761, 15.031], [10.491, 8.13, 18.814], [3.128, 5.285, 20.389], [0.553, 4.792, 16.622], [8.588, 2.087, 18.349], [5.184, 7.245, 15.256], [0.54, 1.163, 17.451], [9.898, 0.885, 18.648], [3.048, 8.59, 20.381], [5.472, 3.044, 17.537], [6.167, 2.848, 13.65], [7.46, 3.323, 20.553], [5.65, 9.043, 15.516], [2.585, 9.889, 17.729], [0.297, 8.572, 21.169], [9.553, 4.179, 17.256], [5.092, 1.686, 21.487], [9.682, 8.167, 17.261], [-0.111, 9.162, 16.097], [3.215, 5.624, 16.149], [6.029, 1.66, 18.519], [5.176, 8.589, 17.423], [7.942, 7.534, 16.979], [2.531, 7.255, 18.084], [6.54, 10.42, 16.455], [3.496, 8.708, 18.49], [8.799, 9.951, 18.06], [1.798, 9.486, 13.481], [6.934, 8.321, 19.398]]}, "run_times": ["melt and quench of 2 cells with the learned potential PET-MAD, 64 runs (173 atoms): 2,677 to 6,083 s each on 4 vCPUs (AMD EPYC, Intel Xeon).", "r²SCAN relaxation in VASP, 128 runs (173 atoms): 1,698 to 10,120 s each on 16 vCPUs (AMD EPYC, Intel Xeon).", "HSE06 single point in VASP, 4 runs (173 atoms): 1,449 to 2,208 s each on 16 vCPUs (AMD EPYC, Intel Xeon)."]}